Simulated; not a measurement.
{"fragment": "SiH3Br", "formula": "SiH3Br", "face": "W(110)", "about": "Part of a network of reactions for the thermal atomic layer deposition of W on itself. The slab was cut from the crystal at rev-vdW-DF2's lattice (a = 3.172 Å), and is 6.7 Å thick, with its lowest 50% of atoms held. In rev-vdW-DF2's tests of this slab with Cl, CO and an adatom, a finer k-mesh than the energies' moved an energy of adsorption by up to 0.04 eV (2.1%), a wider cell (where the site was the same) by 0.010 eV (0.5%), and more held layers by 0.02 eV (0.8%), where the percentages are of those energies' mean size.", "method": "Plane-wave PAW DFT. rev-vdW-DF2 made the structures and vibrations, from starts that learned potentials proposed, and r²SCAN+rVV10, optB88-vdW and RPBE are single points on those structures. optB88-vdW is close kin to rev-vdW-DF2, so their agreement shows little, and RPBE has no dispersion, so it binds large fragments too weakly. A star marks what is adsorbed. Each fragment is alone in its cell on a clean face, where a film that grows is crowded and rough. Energies are electronic, with no zero-point energy unless they say so. The slab is W64, with its lowest 32 atoms held, in a cell of 1.14 nm² by 25 Å, with a dipole correction. Its k-mesh is 3×3 for structures and 3×3 for energies, which are extrapolated from a Gaussian smearing of 0.2 eV. Each energy had a search for lower electronic states. rev-vdW-DF2's also tested for a magnet, and the other methods have spin only where it found one. Free molecules and solids were relaxed in rev-vdW-DF2 too, in cells and meshes of their own, and each method has one cutoff for them and the slab. Atoms count as bonded within 1.22 times the sum of their covalent radii plus 0.1 Å, and hollows of different stacking aren't told apart. Wavenumbers are with the slab held still, so by the reduced mass the stretch of a bond to one of its atoms is too low, by up to about half where that atom is much the lighter.", "search": "The learned potential PET-MAD relaxed 40 starts, which were made by bringing the free molecule down onto the face, and as that could put its centre on the slab, 24 more that were docked. It then tried 16 changes to the lowest. Another learned potential relaxed 96 more starts. DFT relaxed 3 of the proposed structures.", "known_errors": ["Against 9 binding energies of H, O and small molecules on Ru, Rh and Ir, derived from measurements, the mean absolute error was 0.33 eV (29% of the mean size) in rev-vdW-DF2, 0.49 (43%) in r²SCAN+rVV10, 0.33 (29%) in optB88-vdW and 0.29 (25%) in RPBE. In rev-vdW-DF2, all of them were too strong. RPBE's error is mostly that of NH₃ and two alkanes, which it binds too weakly or not at all. In rev-vdW-DF2, 7 differences between them of over 0.2 eV (0.61 on average) were 25% off, and 100% had the right sign. So rev-vdW-DF2 missed our pass mark (0.2 eV and 25%, with differences under 50% off and 85% right in sign). Trends between faces are barely tested. No measured case had a halogen, a precursor or a large ligand, or was on Mo or a compound.", "A random 75 early fragments were searched again, about three times as hard and from another seed. In rev-vdW-DF2 that found a state over 0.1 eV lower (3% of a mean formation energy) in 6 of them, by at most 0.8 eV. The larger ones among them had had about 50 to 65 starts on PET-MAD, where later ones have 112."], "first_starts_that_became_something_else_on_PET-MAD": {"SiH2* + Br* + H*": 25, "SiH3* + Br*": 6, "SiH2Br* + H*": 1, "SiH* + Br* + 2 H*": 1}, "adsorption_energy_eV": {"reaction": "SiH3Br(g) → SiH3Br*", "rev-vdW-DF2": -2.77, "r²SCAN+rVV10": -3.25, "optB88-vdW": -2.55, "RPBE": -2.08, "range": "1.17 eV, 44% of their mean size (0.70 eV without RPBE)", "signs": "agree"}, "formation_energy_eV": {"reaction": "SiH4(g) + HBr(g) → SiH3Br* + H2(g)", "rev-vdW-DF2": -3.51, "r²SCAN+rVV10": -4.02, "optB88-vdW": -3.31, "RPBE": -2.76, "range": "1.26 eV, 37% of their mean size (0.71 eV without RPBE)", "signs": "agree"}, "desorption": {"about": "Whole, by detailed balance with an ideal gas, assuming that every collision sticks with no barrier, on 15 sites a nm². It may react sooner. The adsorbate's atoms vibrate harmonically on a rigid slab, with imaginary modes and those under 50 cm⁻¹ raised to that, which understates the entropy of what is loosely bound.", "°C": [200, 300, 400], "rev-vdW-DF2_zero_point_change_on_adsorbing_eV": -0.05, "free_energy_of_adsorption_at_10_Pa_eV": {"rev-vdW-DF2": [-1.57, -1.31, -1.06], "r²SCAN+rVV10": [-2.04, -1.78, -1.53], "optB88-vdW": [-1.35, -1.09, -0.84], "RPBE": [-0.88, -0.62, -0.37]}, "log10_rate_constant_per_s": {"rev-vdW-DF2": [-12.8, -7.7, -4.1], "r²SCAN+rVV10": [-17.9, -11.8, -7.7], "optB88-vdW": [-10.5, -5.7, -2.5], "RPBE": [-5.5, -1.6, 1.0], "range": [12.4, 10.2, 8.7], "range_without_RPBE": [7.4, 6.1, 5.2]}}, "in_rev-vdW-DF2": {"bonded": "Si to 3 W; H to 1 W (×3)", "bonds_to_the_slab_Å": {"Si1–W(s)": [2.51, 2.51, 2.61], "H2–W(s)": [1.82], "H3–W(s)": [1.87], "H4–W(s)": [1.82]}, "own_bonds_Å": {"Si1–H2": 1.75, "Si1–H3": 1.73, "Si1–H4": 1.75, "Si1–Br5": 2.23}, "bader_charge_e": -0.7, "bader_charges_e": {"Si1": 1.43, "H2": -0.49, "H3": -0.52, "H4": -0.49, "Br5": -0.63}, "work_function_eV": {"clean": 5.02, "with_it": 5.05}, "d_band_centre_of_the_bonded_atoms_when_clean_eV": 0.0, "largest_move_of_a_slab_atom_Å": 0.1, "wavenumbers_cm-1": "37 47 148 214 248 358 369 497 581 931 978 1013 1465 1602 1610", "structure_Å": "Si1 0.00 0.00 1.89; H2 1.16 1.30 1.84; H3 -1.41 1.00 1.92; H4 -0.84 -1.53 1.84; Br5 0.24 -0.17 4.11; W(s) -0.55 -1.60 0.04; W(s) -1.52 1.08 0.06; W(s) 1.32 1.05 0.04"}, "doubts": ["Some of these results are doubtful; see the notes after them."], "notes_on_the_results": {"doubts": ["In DFT 2 of its 3 starts didn't stay whole, and the lowest of those became SiH2* + Br* + H*, so this minimum may be a high and short-lived one, whose energy is no guide to how strongly the face binds it."]}, "run_times": ["a search for a fragment's poses with the learned potential PET-MAD (69 atoms): 181 s on 16 vCPUs (AMD EPYC).", "relaxations with a learned potential, and not DFT (69 atoms): 14 s on one shared H100.", "rev-vdW-DF2 relaxation of a slab, 4 runs (64 to 69 atoms): 78 to 643 s each on 16 vCPUs (AMD EPYC, Intel Xeon).", "rev-vdW-DF2 single point on a slab, with a search for lower electronic states, 3 runs (64 to 69 atoms): 122 to 659 s each on 16 vCPUs (AMD EPYC, Intel Xeon).", "r²SCAN+rVV10 single point on a slab, with a search for lower electronic states, 2 runs (64 to 69 atoms): 151 to 503 s each on 16 vCPUs (AMD EPYC, Intel Xeon).", "optB88-vdW single point on a slab, with a search for lower electronic states, 2 runs (64 to 69 atoms): 45 to 56 s each on 16 vCPUs (AMD EPYC).", "RPBE single point on a slab, with a search for lower electronic states, 2 runs (64 to 69 atoms): 29 to 140 s each on 16 vCPUs (AMD EPYC, Intel Xeon).", "rev-vdW-DF2 force constants of an adsorbate by finite differences in the DFT code (69 atoms): 1,159 s on 16 vCPUs (Intel Xeon)."]}